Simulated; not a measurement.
{"formula": "Ag3P11", "space_group": "Cm", "property": "point defect", "of": {"defect": "interstitial H"}, "method": {"name": "r²SCAN supercell at one k-point, searched from several starting structures in PBEsol, corrected for its size, and set against HSE06's band edges", "program": "VASP 6.6.1, with our DFT code for the band edges and the permittivity, and pydefect 0.10.1 for the correction"}, "notes": ["Charges from +1 to −1 were calculated, in a supercell of 56 atoms whose images lie 10.1 Å apart. There, at one mean-value k-point, away from Γ, VASP relaxed 13 defect structures with PBEsol, and then, with r²SCAN, the best at each charge that the defect held. A relaxation stops, often at its first step in the second functional, once it is predicted to gain under 4 meV more in the first or 8 meV in the second, and that gain is counted. One that runs out of steps may have up to 50 meV left. The size correction (after Kumagai and Oba) uses a static permittivity of 10.5 to 11.4 by axis.", "H₂ is taken as no richer than at 1000 K and 1 bar, and all else is at 0 K.", "Only its likeliest places were calculated, so a lower one may have been missed. Only the nearest neighbours are listed, so longer bonds may be left out."], "structure": {"cell": {"a": 13.049, "b": 7.587, "c": 6.637, "beta": 118.92}, "sites": [["Ag", "2a", 0, 0, 0], ["Ag", "2a", 0.2921, 0, 0.0269], ["Ag", "2a", 0.589, 0, 0.7982], ["P", "2a", 0.0832, 0, 0.7245], ["P", "2a", 0.4917, 0, 0.0485], ["P", "2a", 0.8104, 0, 0.0399], ["P", "4b", 0.0209, 0.2443, 0.5272], ["P", "4b", 0.0802, 0.2713, 0.2622], ["P", "4b", 0.2627, 0.3507, 0.498], ["P", "4b", 0.3333, 0.2775, 0.2676]], "relaxed_in": "r²SCAN", "starting_structure": "a measured one from the Crystallography Open Database"}, "values": {"host_band_gap_eV": 1.45, "stable_charges": [1, -1], "transition_levels": [{"charges": "+1/-1", "above_valence_band_eV": 0.72, "below_conduction_band_eV": 0.72}], "formation_energy_with_fermi_level_at_valence_band_top_eV": {"+1": 0.69, "0": 1.65, "-1": 2.13}, "formation_energy_with_fermi_level_in_mid_gap_eV": 1.41, "growth_for_these_energies": {"favours_the_defect": "most", "chemical_potentials_from_elements_at_0_K_eV": {"H": -0.71}, "in_equilibrium_with": ["H₂ gas at 1000 K and 1 bar"]}}, "ground_state": {"method": "r²SCAN", "program": "our DFT code", "energy_above_hull_meV_per_atom": 0, "magnetic_order": "none"}, "notes_on_the_results": {"notes": ["Aligned by the mean electrostatic potential, HSE06's valence-band top lies 0.31 eV below r²SCAN's, and its conduction-band bottom 0.16 eV above r²SCAN's, whose gap is 0.98 eV with the supercell's settings. Unless it is said below, a deep level stays put while those edges move, so its depth changes by that edge's shift.", "The level (+1/−1) takes more than one electron at once (negative U), and there the charge 0 lies 0.24 eV higher.", "At a charge of +1, it has 1 P at 1.44 Å, and one Ag atom has moved 0.8 Å away from it. At a charge of −1, it has 1 P at 1.44 Å.", "The following capture's numbers are only for information, and aren't settled, since its level may in truth be shallow. At a charge of 0 the defect can capture an electron from the conduction-band bottom, which frees 0.96 eV. The atoms then move, by 2.6 amu^½ Å in mass-weighted distance, and give 0.31 eV to phonons, so the emission peaks at 0.64 eV. By the forces that set off that motion, the phonons' mean energy is 81 meV, and so the Huang–Rhys factor is 3.9. That makes the band 0.38 eV wide at half its height in the cold, and 0.39 eV at 300 K. The two states' parabolas cross 0.33 eV up, which is the classical barrier to capture without light. Any error in HSE06's gap passes into these energies. This capture is at the level (0/−1), 0.49 eV above the valence-band top and 0.96 eV below the conduction-band bottom. That isn't among the levels above, since the state at a charge of 0 misses being stable by 0.24 eV where it comes nearest. In that state, with one unpaired electron and 56% of the atoms' spin on two P, it has 1 P at 1.42 Å.", "H is bonded at −1 as it is at +1, so it isn't a hydride there, and the two electrons are on the host.", "The remaining notes are on the crystal's structure and ground state.", "At its size, the gap in r²SCAN is typically 20 to 40% too narrow, by our tests, and can be under half the real one."], "on_the_method": {"known_error": "This sort of defect wasn't checked systematically, but donors' levels deeper than 0.1 eV were 0.4 eV from measured ones on average, and anion vacancies' 0.6 eV; formation energies were 0.5 eV off for Schottky and Frenkel pairs, nearly all in halides, and a like calculation of neutral oxygen vacancies was 0.8 eV off."}}, "run_times": {"this_property": ["Our DFT code, r²SCAN single point (14 atoms, 30 k-points): 5 s on 4 vCPUs (AMD EPYC).", "Our DFT code, HSE06 single point with band energies (14 atoms, 48 k-points, bands at 2 k-points): 5.2 min on 16 vCPUs (Intel Xeon).", "Our DFT code, r²SCAN single point with band energies (14 atoms, 75 k-points, bands at 4 k-points): 10 s on 4 vCPUs (AMD EPYC).", "Our DFT code, r²SCAN DFPT Γ-point phonons, permittivity and Born charges with their ground state (14 atoms, 75 k-points, further k-points of its own for the field's response): 99 s on 16 vCPUs (AMD EPYC).", "pydefect, finite-size charge corrections, 15 runs: 2 to 3 s each on 4 vCPUs (AMD EPYC), summing to 43 s.", "Its runs, timed or not, include those on the perfect crystal, and any on an element, but not those behind its hull of competing phases."]}}